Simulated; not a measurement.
{"material": "amorphous SiO₂/largely crystalline HfO₂ with an oxide layer of 50% Be and 50% Mg", "family": "dipole layers between amorphous silica and largely crystalline hafnia", "design": {"dopant": "Mg", "codopant": "Be", "share": 50}, "added_cations_1e14_per_cm2": {"Be": 3.63, "Mg": 3.63}, "method": "Learned potentials made this structure. NEP89 quenched the two films, and PET-MAD relaxed them, and then, with every mass set to 25 u, melted the middle of the stack at 5000 K, held it at 3200 K for 4.5 ps, cooled it to 1400 K in 9 ps and then to 100 K, and relaxed it. r²SCAN at 500 eV (PAW, Γ point, dipole correction) then relaxed it for up to 12 steps, towards 0.12 eV/Å. Atoms tagged 0 stayed where the potentials put them, and those tagged 2 moved as one body. The undoped stacks' and crystalline oxides' values were calculated beforehand in the DFT code, with the same PAW files. A threshold shift is the vacuum step of a blank, which is the same stack with a layer of HfO₂, less this stack's.", "check_against_measurements": "This method missed its check: for six elements, differences between mean shifts were 0.32 V off, where 0.25 was allowed and predicting no change gives 0.44. That supports a large change's direction, and not its size. The other quantities are unchecked. No measured shift was compared for Be.", "limits": "There is no silicon channel, gate metal or fixed charge, and the layer was put at the interface by hand. The potentials have no explicit long-range electrostatics. PET-MAD's energies favour large dipoles more than r²SCAN's do, so it probably exaggerates differences between layers. The slab's free faces can set its gap. The melt's height is fixed by an assumed volume for each oxide, which the added thickness mostly repeats.", "note": "This is one small glass. Its step scatters from glass to glass by 0.6 to 1.2 V, depending on the layer, so only the mean of many is a prediction. A state's shares are as the DFT code divides it among the atoms, and another division would give other shares.", "zero_of_the_shifts": "The blank only adds HfO₂ to HfO₂, which should shift nothing, yet its vacuum step lies 0.26 ± 0.05 V from that of the stack with no layer, for an unknown cause. So the zero of these shifts is unsure by about that much, and those from the blank were mostly more negative than the measured ones. This layer's mean shift is negative from the blank and positive from the stack with no layer, so the calculation doesn't show which way it moves a threshold.", "threshold_shift_of_all_cells_V": {"mean": -0.134, "standard_error": 0.073, "cells": 125, "mean_from_the_stack_with_no_layer": 0.137}, "r2SCAN": {"vacuum_step_hafnia_less_silica_eV": -1.337, "slab_gap_eV": 4.325, "highest_filled_state_shares": {"O": 0.94, "Si": 0.0, "Hf": 0.05, "Be": 0.01, "Mg": 0.0}, "lowest_empty_state_shares": {"O": 0.4, "Si": 0.0, "Hf": 0.6, "Be": 0.0, "Mg": 0.0}, "threshold_shift_V": 0.311, "largest_force_left_eV_per_angstrom": 0.113, "dopants": {"Be": {"effective_coordination_number": 3.05, "oxygen_bond_angstrom": 1.574, "share_of_its_oxygens_on_Si": 0.22, "share_of_its_oxygens_on_Hf": 0.67}, "Mg": {"effective_coordination_number": 4.26, "oxygen_bond_angstrom": 2.031, "share_of_its_oxygens_on_Si": 0.53, "share_of_its_oxygens_on_Hf": 0.63}}, "Si_O_Si_bridges": 44, "oxygens_on_one_Si": 8, "O_O_bonds": 0}, "structure_from_the_learned_potentials": {"cell_angstrom": [10.5, 10.5, 28.0], "elements": "O Si O Si O O O O O O Si O Si O O O O Si O Si O O O Si O O Si O O O O Si Si Si O O Si O Si O O O O O O O Si Si Si O Si O Si Si O Si O O O O Si O Si Si O O O O O O Si O O Hf O O O O O O O Hf O O Hf O O Hf Hf Hf Hf O O O O O Hf O O O O O Hf O Hf Hf Hf O Hf O Hf Hf O O O Hf O Hf Hf O O O O Hf O O O O O O Hf O O Hf O O Hf O O Hf Hf O O O Be Be O O O Be Mg O O Be Mg Mg O Mg O O", "tags": "1000110001011011010110111001100111110001110011100010011110000100000001001121121222111222111222112121122121211221121121122122122221122211211222111111111111111111", "positions_angstrom": [[1.547, 3.971, 9.566], [8.499, 0.38, 6.599], [6.005, 5.307, 8.192], [9.253, 5.872, 7.134], [6.71, 1.858, 12.284], [6.781, 3.773, 10.308], [2.183, 1.842, 8.38], [8.112, 10.235, 8.043], [0.698, 2.908, 6.46], [6.194, 9.014, 9.482], [9.8, 2.844, 7.307], [9.559, 5.701, 10.796], [1.047, 2.409, 9.404], [5.594, 0.103, 7.573], [2.662, 4.851, 11.772], [9.038, 0.812, 11.585], [1.512, 9.627, 8.049], [6.679, 8.412, 10.916], [10.091, 1.973, 8.643], [9.36, 7.104, 9.975], [4.272, 3.887, 9.828], [7.318, 10.379, 5.587], [6.895, 0.971, 9.925], [2.899, 4.744, 10.124], [6.885, 9.73, 11.915], [7.854, 5.862, 6.302], [1.434, 7.113, 6.285], [0.848, 9.987, 11.817], [2.642, 8.715, 10.088], [1.994, 0.681, 6.02], [9.397, 4.352, 7.673], [2.328, 7.351, 13.815], [0.116, 0.923, 11.983], [1.835, 4.555, 13.129], [1.77, 7.651, 12.284], [5.717, 7.338, 11.493], [5.011, 2.874, 6.384], [5.503, 6.865, 6.084], [4.252, 7.87, 6.092], [8.19, 7.89, 10.699], [1.921, 5.818, 14.139], [0.918, 1.854, 10.91], [9.069, 6.907, 8.398], [4.816, 9.271, 5.376], [0.182, 7.997, 10.177], [3.222, 6.24, 9.769], [6.861, 3.444, 11.893], [2.5, 8.381, 8.44], [2.096, 2.129, 6.776], [8.59, 2.023, 6.577], [1.32, 8.647, 11.081], [5.71, 4.23, 5.803], [5.738, 3.947, 9.068], [9.322, 5.229, 12.314], [8.38, 3.851, 12.373], [7.434, 0.66, 11.433], [0.188, 4.45, 12.864], [1.685, 7.072, 7.905], [0.053, 6.23, 6.166], [9.991, 10.393, 6.293], [1.025, 9.971, 6.519], [5.789, 4.062, 12.936], [6.66, 10.376, 8.755], [6.28, 5.552, 6.591], [3.852, 8.416, 7.559], [5.303, 1.534, 5.502], [3.381, 3.003, 6.35], [5.571, 2.79, 7.929], [1.128, 8.597, 5.69], [0.245, 1.519, 13.486], [5.718, 0.02, 5.95], [2.946, 6.941, 5.599], [6.236, 9.903, 17.161], [8.117, 9.263, 16.616], [6.455, 9.147, 20.804], [8.235, 8.532, 14.866], [1.56, 7.734, 18.152], [6.452, 3.901, 20.805], [3.332, 10.022, 16.91], [8.205, 3.574, 22.616], [8.205, 8.826, 22.617], [4.703, 5.015, 21.099], [2.957, 5.129, 17.011], [1.254, 0.106, 18.855], [9.927, 0.924, 18.136], [9.954, 9.149, 20.8], [1.211, 1.132, 22.564], [8.203, 10.264, 21.091], [1.716, 1.861, 15.137], [3.113, 0.978, 18.429], [8.491, 4.004, 17.337], [9.957, 1.174, 20.61], [4.705, 1.132, 22.563], [2.951, 3.902, 20.806], [5.034, 3.536, 15.369], [8.238, 0.057, 19.004], [4.705, 10.262, 21.092], [4.671, 10.378, 19.073], [1.202, 3.572, 22.624], [7.193, 2.615, 17.812], [6.341, 6.778, 14.47], [6.454, 6.425, 20.614], [2.953, 7.678, 22.195], [8.159, 5.239, 18.962], [2.953, 2.426, 22.191], [4.472, 3.829, 17.268], [9.954, 2.428, 22.192], [9.943, 5.566, 17.024], [1.404, 9.162, 16.723], [1.199, 8.826, 22.618], [1.204, 5.013, 21.098], [9.998, 6.868, 18.428], [4.719, 2.281, 18.483], [2.956, 1.179, 20.603], [4.8, 8.9, 15.348], [3.0, 6.417, 18.518], [4.7, 3.572, 22.619], [6.4, 6.473, 18.472], [6.48, 4.818, 14.798], [9.957, 3.898, 20.805], [8.197, 1.136, 22.561], [1.216, 5.337, 18.996], [1.21, 6.385, 22.567], [1.203, 10.265, 21.09], [7.939, 7.633, 18.019], [2.958, 6.428, 20.611], [2.952, 9.153, 20.809], [9.953, 6.424, 20.614], [8.206, 6.384, 22.569], [10.014, 8.773, 17.376], [6.421, 0.942, 18.5], [6.452, 1.175, 20.605], [4.705, 8.822, 22.617], [6.455, 7.676, 22.196], [3.581, 0.95, 14.601], [0.538, 3.362, 15.5], [9.954, 7.681, 22.193], [4.717, 5.157, 18.971], [6.354, 5.153, 16.891], [6.452, 2.427, 22.189], [8.206, 5.014, 21.096], [4.704, 6.382, 22.573], [3.903, 7.365, 13.487], [2.682, 2.48, 17.013], [3.954, 10.183, 15.363], [4.925, 8.965, 16.97], [10.046, 2.886, 17.987], [0.806, 0.527, 16.348], [8.173, 3.916, 15.257], [5.094, 7.75, 14.398], [4.414, 2.578, 13.776], [1.78, 8.334, 14.964], [2.553, 3.232, 13.704], [7.828, 7.314, 14.112], [3.858, 7.097, 11.388], [9.651, 3.118, 14.172], [4.749, 7.606, 17.894], [1.068, 4.214, 17.215], [8.66, 6.259, 13.318], [8.751, 0.618, 16.559]]}, "structure_after_r2SCAN": {"cell_angstrom": [10.5, 10.5, 28.0], "elements": "O Si O Si O O O O O O Si O Si O O O O Si O Si O O O Si O O Si O O O O Si Si Si O O Si O Si O O O O O O O Si Si Si O Si O Si Si O Si O O O O Si O Si Si O O O O O O Si O O Hf O O O O O O O Hf O O Hf O O Hf Hf Hf Hf O O O O O Hf O O O O O Hf O Hf Hf Hf O Hf O Hf Hf O O O Hf O Hf Hf O O O O Hf O O O O O O Hf O O Hf O O Hf O O Hf Hf O O O Be Be O O O Be Mg O O Be Mg Mg O Mg O O", "tags": "1000110001011011010110111001100111110001110011100010011110000100000001001121121222111222111222112121122121211221121121122122122221122211211222111111111111111111", "positions_angstrom": [[1.56, 3.947, 9.594], [8.499, 0.38, 6.599], [6.005, 5.307, 8.192], [9.253, 5.872, 7.134], [6.746, 1.836, 12.266], [6.855, 3.733, 10.224], [2.183, 1.842, 8.38], [8.112, 10.235, 8.043], [0.698, 2.908, 6.46], [6.22, 8.997, 9.462], [9.8, 2.844, 7.307], [9.626, 5.676, 10.731], [1.046, 2.395, 9.4], [5.594, 0.103, 7.573], [2.736, 4.938, 11.725], [9.06, 0.735, 11.576], [1.512, 9.627, 8.049], [6.691, 8.383, 10.89], [10.091, 1.973, 8.643], [9.378, 7.094, 9.967], [4.303, 3.851, 9.862], [7.318, 10.379, 5.587], [6.895, 0.952, 9.935], [2.929, 4.73, 10.083], [6.877, 9.692, 11.906], [7.854, 5.862, 6.302], [1.434, 7.113, 6.285], [0.894, 9.921, 11.823], [2.663, 8.679, 10.081], [1.994, 0.681, 6.02], [9.397, 4.352, 7.673], [2.392, 7.272, 13.749], [0.146, 0.844, 11.946], [1.934, 4.517, 13.072], [1.774, 7.561, 12.243], [5.728, 7.298, 11.436], [5.011, 2.874, 6.384], [5.503, 6.865, 6.084], [4.252, 7.87, 6.092], [8.207, 7.854, 10.718], [1.973, 5.754, 14.117], [0.928, 1.779, 10.873], [9.069, 6.907, 8.398], [4.816, 9.271, 5.376], [0.191, 7.996, 10.153], [3.273, 6.2, 9.653], [6.974, 3.403, 11.798], [2.5, 8.381, 8.44], [2.096, 2.129, 6.776], [8.59, 2.023, 6.577], [1.344, 8.59, 11.07], [5.71, 4.23, 5.803], [5.738, 3.947, 9.068], [9.427, 5.123, 12.223], [8.526, 3.722, 12.219], [7.453, 0.61, 11.429], [0.305, 4.377, 12.753], [1.685, 7.072, 7.905], [0.053, 6.23, 6.166], [9.991, 10.393, 6.293], [1.025, 9.971, 6.519], [5.931, 4.114, 12.792], [6.66, 10.376, 8.755], [6.28, 5.552, 6.591], [3.852, 8.416, 7.559], [5.303, 1.534, 5.502], [3.381, 3.003, 6.35], [5.571, 2.79, 7.929], [1.128, 8.597, 5.69], [0.336, 1.445, 13.432], [5.718, 0.02, 5.95], [2.946, 6.941, 5.599], [6.419, 9.855, 16.936], [8.308, 9.229, 16.398], [6.653, 9.093, 20.591], [8.441, 8.485, 14.65], [1.732, 7.675, 17.982], [6.65, 3.846, 20.593], [3.52, 9.993, 16.72], [8.403, 3.52, 22.404], [8.403, 8.772, 22.404], [4.901, 4.961, 20.886], [3.174, 5.094, 16.795], [1.457, 0.031, 18.658], [10.113, 0.881, 17.948], [10.151, 9.095, 20.588], [1.409, 1.078, 22.351], [8.401, 10.209, 20.878], [1.891, 1.82, 14.991], [3.315, 0.941, 18.238], [8.684, 3.95, 17.154], [10.155, 1.12, 20.397], [4.903, 1.078, 22.35], [3.149, 3.848, 20.593], [5.253, 3.475, 15.193], [8.419, -0.003, 18.799], [4.903, 10.208, 20.879], [4.87, 10.331, 18.862], [1.4, 3.518, 22.411], [7.361, 2.599, 17.637], [6.455, 6.77, 14.323], [6.652, 6.371, 20.402], [3.151, 7.624, 21.983], [8.359, 5.215, 18.757], [3.151, 2.371, 21.978], [4.679, 3.782, 17.075], [10.152, 2.374, 21.979], [10.129, 5.535, 16.82], [1.576, 9.146, 16.619], [1.397, 8.771, 22.405], [1.402, 4.959, 20.886], [10.164, 6.82, 18.225], [4.916, 2.228, 18.285], [3.154, 1.124, 20.391], [4.954, 8.879, 15.133], [3.19, 6.365, 18.307], [4.898, 3.518, 22.407], [6.583, 6.442, 18.268], [6.672, 4.807, 14.636], [10.155, 3.843, 20.592], [8.395, 1.081, 22.348], [1.422, 5.264, 18.786], [1.408, 6.331, 22.355], [1.4, 10.211, 20.878], [8.11, 7.59, 17.785], [3.156, 6.374, 20.399], [3.15, 9.099, 20.596], [10.151, 6.37, 20.401], [8.404, 6.33, 22.357], [10.18, 8.754, 17.213], [6.618, 0.891, 18.282], [6.65, 1.121, 20.392], [4.903, 8.768, 22.404], [6.653, 7.622, 21.983], [3.725, 0.906, 14.407], [0.733, 3.343, 15.321], [10.152, 7.626, 21.98], [4.906, 5.111, 18.768], [6.536, 5.128, 16.702], [6.65, 2.373, 21.976], [8.404, 4.96, 20.884], [4.902, 6.328, 22.361], [3.954, 7.27, 13.391], [2.877, 2.448, 16.829], [4.105, 10.146, 15.171], [5.102, 8.927, 16.752], [10.231, 2.839, 17.801], [0.97, 0.511, 16.216], [8.328, 3.835, 15.109], [5.197, 7.702, 14.208], [4.594, 2.529, 13.613], [1.898, 8.304, 14.868], [2.712, 3.185, 13.54], [7.936, 7.264, 13.962], [3.882, 6.988, 11.324], [9.786, 3.03, 14.076], [4.929, 7.563, 17.679], [1.267, 4.197, 17.013], [8.694, 6.083, 13.258], [8.914, 0.599, 16.374]]}, "run_times": ["melt and quench of 2 cells with the learned potential PET-MAD, 64 runs (160 atoms): 2,148 to 7,943 s each on 4 vCPUs (AMD EPYC, Intel Xeon).", "r²SCAN relaxation, 126 runs (160 atoms): 101 to 791 s each on 16 vCPUs (AMD EPYC, Intel Xeon).", "HSE06 single point, 4 runs (160 atoms): 426 to 880 s each on 16 vCPUs (AMD EPYC, Intel Xeon)."]}